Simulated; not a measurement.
{"formula": "BiMoO4F", "space_group": "P2_1/c", "property": "electric field gradients and quadrupole couplings", "method": {"name": "r²SCAN", "program": "dft", "known_error": "In our tests on 74 crystals, 83 quadrupole couplings of various elements lay typically 10% from the measured ones, and within 25% four times in five, though small ones can be far off."}, "notes": ["The gradients are for atoms at rest. Vzz is the tensor's principal value of largest size. A coupling is the size of eQVzz/h, for the isotope's tabulated quadrupole moment Q (Stone, IAEA, INDC(NDS)-0833, 2021, and for Bi arXiv:2503.19488). A site's number counts its element's sites in the structure's order. The gradients are calculated with harder PAW data than usual, which can change the gradients at elements other than Bi by about a tenth.", "Spin–orbit coupling is left out, which can move the gradients at and beside Bi. In our tests it moved some heavy elements' by next to nothing, and Bi's in Bi₂Se₃ by over half.", "The remaining notes are on the crystal's structure and ground state.", "With spin–orbit coupling a gap in r²SCAN is usually too narrow, so it needn't be nearer the real one than the gap without."], "caution": "Some of these results are doubtful; see the notes after them.", "values": {"sites": {"Bi": {"Vzz_1e21_V_per_m2": -9.3, "asymmetry": 0.15, "Vzz_axis": "towards a neighbouring F", "isotope": "209Bi", "quadrupole_coupling_size_MHz": 94.9, "highest_NQR_line_MHz": 15.8}, "Mo": {"Vzz_1e21_V_per_m2": 3.74, "asymmetry": 0.97, "isotope": "95Mo", "quadrupole_coupling_size_MHz": 1.99, "highest_NQR_line_MHz": 0.529}, "O1": {"Vzz_1e21_V_per_m2": -3.34, "asymmetry": 0.66, "isotope": "17O", "quadrupole_coupling_size_MHz": 2.07, "highest_NQR_line_MHz": 0.578}, "O2": {"Vzz_1e21_V_per_m2": 3.78, "asymmetry": 0.39, "isotope": "17O", "quadrupole_coupling_size_MHz": 2.34, "highest_NQR_line_MHz": 0.682}, "O3": {"Vzz_1e21_V_per_m2": 4.34, "asymmetry": 0.59, "isotope": "17O", "quadrupole_coupling_size_MHz": 2.69, "highest_NQR_line_MHz": 0.761}, "O4": {"Vzz_1e21_V_per_m2": 2.99, "asymmetry": 0.83, "isotope": "17O", "quadrupole_coupling_size_MHz": 1.85, "highest_NQR_line_MHz": 0.503}, "F": {"Vzz_1e21_V_per_m2": 6.72, "asymmetry": 0.39}}}, "structure": {"cell": {"a": 5.309, "b": 12.656, "c": 6.876, "beta": 113.35}, "sites": [["Bi", "4e", 0.1326, 0.0584, 0.3005], ["Mo", "4e", 0.4283, 0.1441, 0.8711], ["O", "4e", 0.2033, 0.0662, 0.9518], ["O", "4e", 0.2584, 0.6557, 0.4125], ["O", "4e", 0.3016, 0.2282, 0.2918], ["O", "4e", 0.4874, 0.076, 0.6647], ["F", "4e", 0.0696, 0.5976, 0.9823]], "relaxed_in": "r²SCAN", "starting_structure": "a guess, made by putting other elements into another crystal's structure, and relaxing or resizing it with learned potentials"}, "ground_state": {"method": "r²SCAN", "program": "dft", "energy_above_hull_meV_per_atom": 0, "magnetic_order": "none"}, "notes_on_the_results": {"notes": ["By Löwdin's projections, Bi's p orbital along the axis of Vzz holds 0.45 electrons, and the two across it 0.46 each on average. These counts move charge from anions to cations, so they compare only between sites with like neighbours, and to about 0.03 electron. In our tests an imbalance of under 0.2 electron followed the gradient poorly.", "Where the asymmetry is near 1, Vzz's sign and axis say little.", "The remaining notes are on the crystal's structure and ground state.", "Without spin–orbit coupling, a wide gap in r²SCAN of an oxide of Bi is typically within about 10% of the measured edge of absorption."]}, "run_times": {"this_property": ["r²SCAN single point with electric field gradients (28 atoms, 96 k-points, 800 eV cutoff): 52 s on 16 vCPUs (AMD EPYC).", "r²SCAN single point (28 atoms, 96 k-points): 23 s on 16 vCPUs (AMD EPYC).", "Together these used 20 vCPU-minutes."]}}